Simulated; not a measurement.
{"formula": "La8Bi5Sb", "space_group": "I-4", "property": "electric field gradients and quadrupole couplings", "method": {"name": "r²SCAN+rVV10", "program": "dft", "known_error": "In our tests on 74 crystals, none a known magnet or with a U, 83 quadrupole couplings lay typically 10% from the measured ones, but small ones can be far off, and in four salts with nearly degenerate d orbitals Fe's Mössbauer splittings were mostly 1.6 to 3 times too large."}, "notes": ["The gradients are for atoms at rest. Vzz is the tensor's principal value of largest size. A coupling is the size of eQVzz/h, for the isotope's tabulated quadrupole moment Q (Stone, IAEA, INDC(NDS)-0833, 2021, and for Bi arXiv:2503.19488). A site's number counts its element's sites in the structure's order. The gradients are calculated with harder PAW data than usual, which can change the gradients at elements other than Bi by about a tenth.", "Spin–orbit coupling is left out, which can move the gradients at and beside Bi and Sb. In our tests it moved some heavy elements' by next to nothing, and Bi's in Bi₂Se₃ by over half.", "The gradients are those of the magnetic state, whose order, uneven filling of the orbitals or slight distortion can give a site a gradient or an asymmetry that the structure's symmetry forbids. Where it makes a site's atoms differ, the largest is given. An NQR line leaves out the hyperfine field of that order, which would split it."], "caution": "Some of these results are doubtful; see the notes after them.", "structure": {"cell": {"a": 9.824, "c": 9.844}, "sites": [["La", "8g", 0.0696, 0.3217, 0.9476], ["La", "8g", 0.0712, 0.1838, 0.3031], ["Bi", "2a", 0, 0, 0], ["Bi", "8g", 0.1231, 0.2487, 0.6259], ["Sb", "2c", 0, 0.5, 0.25]], "relaxed_in": "r²SCAN+rVV10", "starting_structure": "a calculated one from the Alexandria database"}, "values": {"sites": {"La1": {"Vzz_1e21_V_per_m2": -3.01, "asymmetry": 0.28, "isotope": "139La", "quadrupole_coupling_size_MHz": 15.0, "highest_NQR_line_MHz": 3.19}, "La2": {"Vzz_1e21_V_per_m2": -2.9, "asymmetry": 0.47, "isotope": "139La", "quadrupole_coupling_size_MHz": 14.4, "highest_NQR_line_MHz": 3.02}, "Bi1": {"Vzz_1e21_V_per_m2": 16.0, "asymmetry": 0.0, "Vzz_axis": "along c", "isotope": "209Bi", "quadrupole_coupling_size_MHz": 163, "highest_NQR_line_MHz": 27.2}, "Bi2": {"Vzz_1e21_V_per_m2": 15.6, "asymmetry": 0.13, "Vzz_axis": "at right angles to c", "isotope": "209Bi", "quadrupole_coupling_size_MHz": 160, "highest_NQR_line_MHz": 26.5}, "Sb": {"Vzz_1e21_V_per_m2": 8.17, "asymmetry": 0.0, "isotope": "121Sb", "quadrupole_coupling_size_MHz": 107, "highest_NQR_line_MHz": 32.2}}}, "ground_state": {"method": "r²SCAN+rVV10", "program": "dft", "energy_above_hull_meV_per_atom": 17, "magnetic_order": "ferromagnetic"}, "notes_on_the_results": {"notes": ["By Löwdin's projections, Bi1's p orbital along the axis of Vzz holds 1.25 electrons, and the two across it 1.26 each on average; Bi2's p orbital along the axis of Vzz holds 1.25 electrons, and the two across it 1.26 each on average. These counts move charge from anions to cations, so they compare only between sites with like neighbours, and to about 0.03 electron. In our tests an imbalance of under 0.2 electron followed the gradient poorly.", "At La1, La2 and Sb, a coarser mesh of k-points may change the gradient by up to a quarter, or by 0.04 × 10²¹ V/m² where it is small.", "The remaining notes are on the crystal's structure and ground state.", "DFT often gives a metal weak moments that the real one lacks, so this one's may not be real."]}, "run_times": {"this_property": ["r²SCAN+rVV10 single point with electric field gradients, 2 runs (14 atoms, spin-polarised, 800 eV cutoff): 3.3 min (192 k-points) and 15 min (500 k-points) on 16 vCPUs (AMD EPYC).", "r²SCAN+rVV10 single point, 2 runs (14 atoms, 192 k-points, spin-polarised): 95 s to 1.9 min each on 16 vCPUs (AMD EPYC).", "Together these used 5.8 vCPU-hours."]}}